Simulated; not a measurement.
{"formula": "Ca2MnCu3As4", "space_group": "P-4m2", "property": "Bader charges", "method": {"name": "r²SCAN, with Bader's analysis of the density", "program": "our DFT code", "known_error": "In our tests on over 100 crystals, our DFT code's and VASP's mean charges of an element differed by 0.01 e in the median, and by about 0.3 e at most, in perchlorates, where our DFT code's match a calculation with all the electrons."}, "notes": ["Sites are numbered by element in the order of the structure's list, and are given only where an element's atoms differ by 0.05 e or more.", "A Bader charge is not an oxidation state: in a salt it's usually smaller, and in an alloy it also counts how the atoms share the space.", "Our own script averages the atoms' charges, and gives any maximum of the density on a bond between two like atoms of a non-metal or metalloid to those atoms.", "Electrons between the atoms, as in an electride, count as an atom's unless the density has a maximum there.", "The remaining notes are on the crystal's structure and ground state.", "r²SCAN can give a metal moments that are too large, or that the real one lacks, and can choose the wrong order."], "values": {"mean_charges_e": {"Ca": 1.45, "Mn": 0.76, "Cu": 0.02, "As": -0.93}, "charges_of_unlike_sites_e": {"Cu1": 0.06, "Cu2": 0.0, "As1": -0.6, "As2": -0.6, "As3": -1.25}, "mean_basin_volumes_Å3": {"Ca": 13.9, "Mn": 13.9, "Cu": 14.6, "As": 24.0}}, "structure": {"cell": {"a": 4.223, "c": 10.173}, "sites": [["Ca", "2g", 0, 0.5, 0.2604], ["Mn", "1a", 0, 0, 0], ["Cu", "1b", 0.5, 0.5, 0], ["Cu", "2g", 0, 0.5, 0.6266], ["As", "1c", 0.5, 0.5, 0.5], ["As", "1d", 0, 0, 0.5], ["As", "2g", 0, 0.5, 0.8606]], "relaxed_in": "r²SCAN", "starting_structure": "a calculated one from the Alexandria database"}, "ground_state": {"method": "r²SCAN", "program": "our DFT code", "energy_above_hull_meV_per_atom": 29, "magnetic_order": "antiferromagnetic"}, "run_times": {"this_property": ["Our DFT code, r²SCAN single point with Bader charges (20 atoms, 243 k-points, spin-polarised): 77 s on 16 vCPUs (AMD EPYC)."]}}